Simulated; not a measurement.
{"formula": "Ti3C2P", "space_group": "P6_3/mmc", "property": "optical response and colour of a metal", "method": {"name": "r²SCAN", "program": "dft", "known_error": "In our tests on 21 metals, its reflectance near 633 nm missed the measured one by 4 percentage points in the median, but by 19 to 28 in copper, TiN and AuAl₂, and in an earlier test by 38 in VN."}, "notes": ["The spectrum is that of independent particles, without local fields or spin–orbit coupling. The free electrons' damping isn't calculated, but taken as 0.1 eV. The transitions between bands are smeared by 0.1 eV, and their lifetimes, which would smooth peaks and dips, are left out.", "A reflectance is a flat surface's at normal incidence, and the colour is that of its mirror reflection in daylight. They and ε are means over polarisations. The film is free-standing and has that mean ε, and the sunlight is AM1.5G. The sphere is far smaller than the wavelength, and a value for a range is a mean over photon energy.", "The lowest plasmon is taken as the first energy at which ε₁ rises through zero with an ε₂ under 2, or under 5 if that zero is sharp. The strongest peak of energy loss can lie far higher. Over 8 eV ε₁ often grazes zero, so the plasmon can be many eV wide, and another zero could have counted. Its energy hasn't been tested against measurement."], "values": {"unscreened_plasma_energy_of_free_electrons_eV": 4.01, "least_unscreened_plasma_energy_over_polarisations_eV": 3.09, "polarisation_of_plasmon_and_onset": "across c", "lowest_plasmon_eV": 21.89, "interband_onset_eV": null, "reflectance_percent": {"450 nm": 50, "550 nm": 50, "633 nm": 55, "650 nm": 54}, "permittivity_at_633_nm": {"ε1": 7.5, "ε2": 27}, "interband_ε2": {"0.5 eV": 16, "0.75 eV": 13, "1 eV": 19, "1.25 eV": 22, "1.5 eV": 24, "2 eV": 27, "3 eV": 14, "5 eV": 11}, "colour_CIELAB": {"L*": 77, "a*": 4, "b*": 2, "C*": 4}, "sunlight_absorbed_by_an_opaque_piece_percent": 47, "daylight_through_a_10_nm_film_percent": 21, "width_of_hyperbolic_range_eV": 0.09, "absorption_of_a_small_sphere_in_water_um2_per_um3": {"400 to 700 nm": 13, "700 to 1350 nm": 4.7}, "mean_interband_ε2_from_800_to_2500_nm": 19}, "structure": {"cell": {"a": 3.154, "c": 16.367}, "sites": [["Ti", "2a", 0, 0, 0], ["Ti", "4f", "1/3", "2/3", 0.1448], ["C", "4f", "1/3", "2/3", 0.5772], ["P", "2b", 0, 0, 0.25]], "relaxed_in": "r²SCAN", "starting_structure": "a calculated one, made by putting other elements into a structure from the Materials Project or the Crystallography Open Database and relaxing it with the learned potential PET-OMat"}, "ground_state": {"method": "r²SCAN", "program": "dft", "energy_above_hull_meV_per_atom": 1, "magnetic_order": "none"}, "notes_on_the_results": {"notes": ["The free electrons' plasma energy is 4.01 eV (4.4 across c and 3.1 along c). The plasmon is given for light polarised across c, where the crystal conducts best. That polarisation's ε₁ first rises through zero at 0.91 eV, but with an ε₂ of 15 that is too damped to count as a plasmon. The lowest zero that is sharp, or has little loss, is the plasmon at 21.89 eV.", "Up to 8 eV, the mean ε₂ of the transitions between bands has a local peak of 27 at 2.0 eV. For light polarised across c, the ε₂ of the transitions between bands is already over 1 at 0.3 eV, the lowest energy that is looked at, so no onset is given. A clear window, in which it stays under 1 just above the plasmon, is looked for only where the plasmon lies under 5 eV.", "The absorption of a small sphere of it in water has no strong, clear peak between 0.5 and 5 eV, but rises to 42 μm² per μm³ by 5 eV. The sphere's plasmon needs ε₁ near −3.5 and a small ε₂.", "From 0.63 eV to 0.72 eV the crystal is hyperbolic: ε₁ is negative for one polarisation and positive for another, and in both larger in size than ε₂. The loss matters least at 0.69 eV, where ε is −20 + 16i across c and 23 + 19i along c. Its lower end is set by the positive ε₁, and just beyond it ε is 18 + 18i along c. Its upper end is set by the negative ε₁, and just beyond it ε is −15 + 15i across c."]}, "run_times": {"this_property": ["r²SCAN single point with independent-particle optics (12 atoms, 588 k-points, 126 bands, k·p interpolation between the k-points): 72 s on 4 vCPUs (AMD EPYC)."]}}